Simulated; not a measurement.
{"formula": "Sr5InGe2", "space_group": "I4/mcm", "property": "surface energy and work function", "of": {"face": "(1 1 2)", "termination": "half a plane of Sr, with Sr at 0.57 Å beneath it as cut"}, "method": {"name": "r²SCAN on a slab", "program": "dft", "known_error": "In our r²SCAN tests on four faces of Fe and Ni, work functions were 0.25 to 1.0 eV too low, and Fe's mean surface energy matched measurement; other magnets' are untested."}, "notes": ["The slab was started in the crystal's magnetic order, and no other was tried at the face.", "The surface stress is rough: in our test on one face of a metal, it went from 0.8 to 1.9 N/m with the mesh and the thickness.", "The moments are sizes, for each element's outermost atoms, however deep those lie. Each is within a sphere whose radius is about 0.4 of its atom's shortest bond, so a change in that bond at the face changes the value by that alone.", "The cut leaves half of one plane on each side, and a face that ends in a whole plane can have very different values.", "The slab is bare and stoichiometric. A learned potential (PET-OMat) chose its cut and starting positions, from which r²SCAN relaxed it. A reconstruction may have been missed, and no other thickness was tried."], "caution": "The crystal's structure or ground state is in some doubt; see the notes after the results.", "structure": {"cell": {"a": 8.318, "c": 16.331}, "sites": [["Sr", "4c", 0, 0, 0], ["Sr", "16l", 0.1755, 0.6755, 0.1346], ["In", "4a", 0, 0, 0.25], ["Ge", "8h", 0.3881, 0.8881, 0]], "relaxed_in": "r²SCAN", "starting_structure": "a calculated one from the Alexandria database", "slab": {"atoms": 96, "thickness_A": 14.3, "surface_cell": {"a": 11.76, "b": 20.13, "gamma": 90.0}}}, "values": {"surface_energy_J_per_m2": 0.6, "work_function_eV": 2.36, "tensile_surface_stress_averaged_over_directions_N_per_m": 0.4, "outer_atoms_move_out_from_slab_middle_A": {"Sr": -0.26}, "moment_within_spheres_of_topmost_atoms_μB": {"In": 0.28}, "their_moment_within_spheres_in_the_crystal_μB": {"In": 0.38}}, "ground_state": {"method": "r²SCAN", "program": "dft", "energy_above_hull_meV_per_atom": 18, "magnetic_order": "antiferromagnetic"}, "notes_on_the_results": {"notes": ["The cut breaks 10.1 Sr–Sr (3.77 to 4.16 Å), 8.4 Sr–Ge (3.29 to 3.36 Å) and 5.1 Sr–In (3.60 to 4.08 Å) bonds per nm², for the two new faces together.", "Another cut of this face gives 0.61 J/m², as the mean of its two sides.", "The remaining notes are on the crystal's structure and ground state.", "DFT often gives a metal weak moments that the real one lacks, so this one's may not be real."]}, "run_times": {"this_property": ["The learned potential PET-OMat, first guess at the structure, which DFT may not use (32 atoms): 8 s on 4 vCPUs (AMD EPYC).", "The learned potential PET-OMat, screening and relaxations of candidate slabs, 3 runs (at most 96 atoms): from 59 s (1 face) to 3.5 min (10 faces) on 16 vCPUs, summing to 5.5 min.", "r²SCAN relaxation in a fixed cell, 4 runs (spin-polarised, cell with vacuum): from 57 s (32 atoms, 25 k-points, 5 steps) to 19 min (64 atoms, 10 k-points, 6 steps) on 16 vCPUs, summing to 33 min.", "r²SCAN relaxation in a fixed cell, 3 runs (96 atoms, 8 k-points, spin-polarised, cell with vacuum): from 8.7 min (6 steps) to 18 min (5 steps) on 32 vCPUs (Intel Xeon), summing to 44 min.", "r²SCAN single point, 8 runs (spin-polarised): from 91 s (32 atoms, 189 k-points) to 25 min (96 atoms, 15 k-points, cell with vacuum) on 16 vCPUs, summing to 73 min.", "r²SCAN single point (96 atoms, 15 k-points, spin-polarised, cell with vacuum): 10 min on 32 vCPUs (Intel Xeon).", "Together these used 59 vCPU-hours.", "These runs were for 6 cuts of its faces together."]}}